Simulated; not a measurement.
{"formula": "BaAg2Se2", "space_group": "Pnma", "property": "band gap", "method": {"name": "HSE06, without phonons or spin–orbit coupling, but for the values that name the coupling", "program": "dft", "known_error": "In our tests on 80 compounds of Cu or Ag, HSE06 missed the measured gap by 0.35 eV on average, and was usually too narrow."}, "structure": {"cell": {"a": 10.395, "b": 4.364, "c": 11.223}, "sites": [["Ag", "4c", 0.0582, 0.25, 0.0857], ["Ag", "4c", 0.0646, 0.25, 0.5494], ["Ba", "4c", 0.254, 0.25, 0.807], ["Se", "4c", 0.3167, 0.25, 0.5182], ["Se", "4c", 0.4811, 0.25, 0.1883]], "relaxed_in": "r²SCAN+rVV10", "starting_structure": "a calculated one from the Alexandria database"}, "values": {"band_gap_eV": 1.14, "gap_type": "direct", "valence_top_at": "Γ", "conduction_bottom_at": "Γ", "least_direct_gap_eV": 1.14, "band_gap_with_spin_orbit_eV": 1.11}, "ground_state": {"method": "r²SCAN+rVV10", "program": "dft", "energy_above_hull_meV_per_atom": 0, "band_gap_eV": 0.68, "magnetic_order": "none"}, "notes_on_the_results": {"notes": ["The gap with spin–orbit coupling is HSE06's, less the 0.03 eV that the coupling takes from the gap in r²SCAN on this structure."]}, "run_times": {"this_property": ["HSE06 single point, 2 runs (20 atoms, 32 k-points): 37 to 39 s each on 32 vCPUs (AMD EPYC).", "r²SCAN single point, 2 runs (20 atoms): 19 s (20 k-points) and 41 s (84 k-points) on 4 vCPUs (AMD EPYC).", "r²SCAN single point with band energies (20 atoms, 40 k-points, bands at 76 k-points): 34 s on 16 vCPUs (AMD EPYC).", "r²SCAN single point with band energies (20 atoms, 40 k-points, bands at 4 k-points): 28 s on 4 vCPUs (AMD EPYC).", "r²SCAN+SOC single point with band energies (20 atoms, 32 k-points, with a search for the band edges over many further k-points): 40 s on 16 vCPUs (AMD EPYC).", "Together these used 66 vCPU-minutes.", "Of these, the runs added for a study of the band edges with spin–orbit coupling (methods run: r²SCAN, r²SCAN+SOC) used 26 vCPU-minutes.", "A calculation may also rest on runs that weren't added for it."]}}